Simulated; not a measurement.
{"formula": "Ba4Zr3TiO12", "space_group": "P4/mmm", "property": "surface energy and band edges", "of": {"face": "(1 0 0)", "terminations": ["Zr3TiO8, with Ba4O4 at 2.08 Å beneath it as cut", "Ba4O4, with Zr3TiO8 at 2.08 Å beneath it as cut"]}, "method": {"name": "r²SCAN on a slab, with HSE06 for the band edges that are marked so", "program": "dft", "known_error": "In our tests on ten faces, ionisation energies were on average 0.4 eV off in HSE06 and 0.8 in r²SCAN, and up to 1.1 and 1.7 too low (MgO), and seven faces' affinities 0.3 and 0.4 eV off on average, and up to 0.9 and 1.2; the surface energy is untested."}, "notes": ["The band edges are the crystal's own, and leave out the face's states in the gap, which either side may hold.", "The cut breaks 23.2 Ba–O (2.84 to 2.98 Å), 4.3 Zr–O (2.08 Å) and 1.4 Ti–O (2.08 Å) bonds per nm², for the two new faces together.", "The slab's two sides differ, so its energy and stress are their means, and any pair of numbers is in the order of the terminations.", "The slab is bare and stoichiometric. A learned potential (PET-OMat) chose its cut and starting positions, from which r²SCAN relaxed it, with its middle held. A reconstruction may have been missed.", "The remaining notes are on the crystal's structure and ground state.", "The gap in r²SCAN is typically 20 to 30% too narrow, by our tests."], "caution": "Some of these results are doubtful; see the notes after them.", "structure": {"cell": {"a": 4.165, "c": 16.566}, "sites": [["Ba", "2g", 0, 0, 0.1278], ["Ba", "2g", 0, 0, 0.3831], ["Zr", "1c", 0.5, 0.5, 0], ["Zr", "2h", 0.5, 0.5, 0.2546], ["Ti", "1d", 0.5, 0.5, 0.5], ["O", "2e", 0, 0.5, 0.5], ["O", "2f", 0, 0.5, 0], ["O", "2h", 0.5, 0.5, 0.1276], ["O", "2h", 0.5, 0.5, 0.3836], ["O", "4i", 0, 0.5, 0.2544]], "relaxed_in": "r²SCAN", "starting_structure": "a calculated one from the Materials Project", "slab": {"atoms": 100, "thickness_A": 20.8, "surface_cell": {"a": 4.16, "b": 16.57, "gamma": 90.0}}}, "values": {"mean_surface_energy_J_per_m2": 1.11, "ionisation_energy_eV": [6.04, 3.68], "electron_affinity_eV": [3.8, 1.44], "ionisation_energy_hse06_eV": [6.66, 4.34], "electron_affinity_hse06_eV": [3.33, 1.02], "filled_surface_states_above_valence_top_eV": 0.98, "mean_tensile_surface_stress_averaged_over_directions_N_per_m": 1.7, "outer_atoms_move_out_from_slab_middle_A": [{"Zr": -0.06, "Ti": -0.38, "O": {"least": -0.35, "greatest": 0.03}}, {"Ba": -0.15, "O": {"least": -0.2, "greatest": 0.05}}]}, "ground_state": {"method": "r²SCAN", "program": "dft", "energy_above_hull_meV_per_atom": 12, "magnetic_order": "none"}, "notes_on_the_results": {"notes": ["Relaxed in a learned potential, the crystal itself gains a little by distorting, which may have lowered this surface energy by up to 0.07 J/m²."]}, "run_times": {"this_property": ["The learned potential PET-OMat, first guess at the structure, which DFT may not use (20 atoms): 13 s on 4 vCPUs (AMD EPYC).", "The learned potential PET-OMat, screening and relaxations of candidate slabs, 3 runs (at most 128 atoms): from 47 s (1 face) to 5.6 min (14 faces) on 16 vCPUs, summing to 8.8 min.", "r²SCAN single point, 9 runs: from 9 s (20 atoms, 9 k-points, cell with vacuum) to 44 s (60 atoms, 3 k-points, cell with vacuum) on 4 vCPUs (AMD EPYC), summing to 3.5 min.", "r²SCAN single point, 15 runs: from 14 s (40 atoms, 36 k-points) to 4.8 min (200 atoms, 6 k-points, cell with vacuum) on 16 vCPUs, summing to 30 min.", "r²SCAN relaxation in a fixed cell (20 atoms, 16 k-points, cell with vacuum, 5 steps): 24 s on 4 vCPUs (AMD EPYC).", "r²SCAN relaxation in a fixed cell, 9 runs (cell with vacuum): from 25 s (60 atoms, 4 k-points, 5 steps) to 4.0 min (200 atoms, 2 k-points, 9 steps) on 16 vCPUs (AMD EPYC), summing to 14 min.", "r²SCAN single point with band energies, 5 runs (cell with vacuum): from 29 s (40 atoms, 25 k-points, bands at 23 k-points) to 13 min (200 atoms, 6 k-points, bands at 17 k-points) on 16 vCPUs (AMD EPYC), summing to 31 min.", "r²SCAN single point with band energies (20 atoms, 36 k-points, bands at 1 k-point): 10 s on 4 vCPUs (AMD EPYC).", "HSE06 single point with band energies (20 atoms, 36 k-points, bands at 2 k-points): 28 s on 16 vCPUs (AMD EPYC).", "HSE06 single point, 3 runs (cell with vacuum): from 68 s (20 atoms, 9 k-points) to 16 min (60 atoms, 3 k-points) on 16 vCPUs (AMD EPYC), summing to 28 min.", "HSE06 single point, 2 runs (120 atoms, 2 k-points, cell with vacuum): 35 to 45 min each on 32 vCPUs (Intel Xeon).", "Together these used 73 vCPU-hours.", "These runs were for 5 cuts of its faces together."]}}